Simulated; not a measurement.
{"material": "amorphous SiO₂/largely crystalline HfO₂ with an oxide layer of 50% Al and 50% B", "family": "dipole layers between amorphous silica and largely crystalline hafnia", "design": {"dopant": "Al", "codopant": "B", "share": 50}, "added_cations_1e14_per_cm2": {"Al": 3.63, "B": 3.63}, "method": "Learned potentials made this structure. NEP89 quenched the two films, and PET-MAD relaxed them, and then, with every mass set to 25 u, melted the middle of the stack at 5000 K, held it at 3200 K for 4.5 ps, cooled it to 1400 K in 9 ps and then to 100 K, and relaxed it. r²SCAN at 500 eV (PAW, Γ point, dipole correction) then relaxed it for up to 12 steps, towards 0.12 eV/Å. Atoms tagged 0 stayed where the potentials put them, and those tagged 2 moved as one body. The undoped stacks' and crystalline oxides' values were calculated beforehand in the DFT code, with the same PAW files. A threshold shift is the vacuum step of a blank, which is the same stack with a layer of HfO₂, less this stack's.", "check_against_measurements": "This method missed its check: for six elements, differences between mean shifts were 0.32 V off, where 0.25 was allowed and predicting no change gives 0.44. That supports a large change's direction, and not its size. The other quantities are unchecked. Measured with Al alone, in other stacks: +40 mV for each 10¹⁴/cm² (Suarez-Segovia et al., IEEE Electron Device Letters), and +0.12 V for 0.56 nm of its oxide (Zheng et al., IEEE Transactions on Electron Devices, 2022). No measured shift was compared for B.", "limits": "There is no silicon channel, gate metal or fixed charge, and the layer was put at the interface by hand. The potentials have no explicit long-range electrostatics. PET-MAD's energies favour large dipoles more than r²SCAN's do, so it probably exaggerates differences between layers. The slab's free faces can set its gap. The melt's height is fixed by an assumed volume for each oxide, which the added thickness mostly repeats.", "note": "This is one small glass. Its step scatters from glass to glass by 0.6 to 1.2 V, depending on the layer, so only the mean of many is a prediction. A state's shares are as the DFT code divides it among the atoms, and another division would give other shares.", "zero_of_the_shifts": "The blank only adds HfO₂ to HfO₂, which should shift nothing, yet its vacuum step lies 0.26 ± 0.05 V from that of the stack with no layer, for an unknown cause. So the zero of these shifts is unsure by about that much, and those from the blank were mostly more negative than the measured ones.", "threshold_shift_of_all_cells_V": {"mean": 0.003, "standard_error": 0.094, "cells": 128, "mean_from_the_stack_with_no_layer": 0.268}, "r2SCAN": {"vacuum_step_hafnia_less_silica_eV": -1.849, "slab_gap_eV": 4.132, "highest_filled_state_shares": {"O": 0.95, "Si": 0.01, "Hf": 0.03, "B": 0.01, "Al": 0.0}, "lowest_empty_state_shares": {"O": 0.39, "Si": 0.0, "Hf": 0.6, "B": 0.01, "Al": 0.0}, "threshold_shift_V": 0.454, "largest_force_left_eV_per_angstrom": 0.117, "dopants": {"Al": {"effective_coordination_number": 3.98, "oxygen_bond_angstrom": 1.784, "share_of_its_oxygens_on_Si": 0.36, "share_of_its_oxygens_on_Hf": 0.57}, "B": {"effective_coordination_number": 2.9, "oxygen_bond_angstrom": 1.375, "share_of_its_oxygens_on_Si": 0.2, "share_of_its_oxygens_on_Hf": 0.4}}, "Si_O_Si_bridges": 44, "oxygens_on_one_Si": 8, "O_O_bonds": 0}, "structure_from_the_learned_potentials": {"cell_angstrom": [10.5, 10.5, 28.0], "elements": "O O Si O Si O O O O O Si Si O O O O O O O Si O O Si O O O O O Si O O O O Si O Si O Si O O Si O O O Si O O O Si O Si Si Si Si Si O O O O O O O O O Si Si Si Si O Si O Si O O O Hf O O O O O O O Hf Hf O O O O O Hf Hf O O O O O O Hf Hf O O Hf O Hf O O Hf Hf O Hf Hf O O Hf O Hf O O Hf O O O O O O Hf O Hf O O Hf O O O Hf O Hf Hf O O Hf Hf O O O B O Al Al O O O O B O O B O Al Al B O O", "tags": "11101100100001111100010011001010101110101001101101000000001100000111111121221212111222211121221111211111122112211222122221212222112211121122211211111111111111111111", "positions_angstrom": [[1.356, 3.4, 11.428], [10.24, 4.778, 9.369], [2.402, 0.253, 9.187], [2.556, 7.418, 8.497], [0.824, 1.968, 10.852], [5.5, 1.614, 10.159], [2.048, 0.667, 7.67], [3.734, 3.728, 5.737], [1.414, 9.569, 9.648], [0.396, 8.59, 7.453], [4.088, 7.032, 8.147], [5.14, 9.681, 6.618], [4.251, 5.845, 7.06], [0.322, 1.022, 12.069], [2.336, 0.486, 13.629], [6.22, 2.906, 12.317], [0.078, 7.396, 9.627], [1.008, 5.873, 11.44], [7.866, 5.01, 7.348], [4.957, 4.532, 6.421], [5.914, 10.472, 7.82], [8.364, 10.459, 8.907], [1.022, 4.642, 8.311], [4.654, 8.32, 7.357], [7.993, 1.839, 10.74], [6.249, 9.46, 10.109], [7.579, 8.41, 7.649], [7.849, 2.363, 8.087], [6.59, 2.662, 10.787], [9.134, 9.117, 5.576], [8.373, 8.404, 18.74], [1.551, 3.405, 7.399], [6.852, 3.963, 9.804], [1.189, 8.236, 8.801], [4.919, 1.306, 14.316], [10.223, 6.059, 10.439], [4.222, 7.624, 12.015], [7.139, 3.821, 8.167], [3.636, 5.133, 11.474], [9.204, 5.132, 5.205], [2.129, 4.777, 10.976], [6.347, 9.361, 5.543], [3.873, 10.435, 5.945], [2.266, 4.832, 9.338], [3.935, 0.267, 13.485], [7.524, 7.031, 5.462], [6.236, 6.048, 11.681], [2.212, 1.472, 10.19], [2.306, 0.413, 6.087], [3.881, 10.188, 9.421], [7.704, 5.474, 5.799], [7.001, 9.549, 8.643], [0.225, 5.644, 5.592], [2.143, 3.384, 5.857], [7.676, 8.526, 6.023], [5.615, 3.677, 7.638], [6.231, 4.824, 5.393], [2.024, 1.841, 5.354], [4.804, 6.66, 9.552], [10.227, 1.877, 9.613], [0.423, 7.21, 5.136], [0.58, 5.734, 7.186], [1.295, 9.807, 5.421], [1.266, 4.502, 5.028], [0.193, 8.676, 5.861], [4.732, 6.368, 11.17], [7.676, 6.207, 12.4], [8.652, 1.506, 9.296], [8.841, 6.214, 11.243], [5.062, 0.079, 10.446], [4.483, 0.06, 11.979], [0.676, 0.408, 13.538], [9.234, 6.936, 21.137], [1.565, 2.836, 18.689], [7.484, 9.689, 22.911], [5.737, 8.4, 22.531], [4.044, 0.763, 19.334], [2.239, 4.416, 20.948], [5.608, 7.278, 18.476], [3.988, 2.006, 22.97], [5.937, 1.731, 16.559], [1.973, 8.024, 13.618], [1.058, 6.851, 18.438], [9.24, 3.158, 22.536], [0.486, 0.572, 21.437], [5.742, 4.408, 20.951], [0.49, 2.006, 22.964], [8.247, 6.291, 16.458], [9.897, 8.164, 16.811], [7.382, 0.76, 14.353], [9.235, 8.401, 22.53], [9.578, 9.857, 17.908], [3.982, 9.69, 22.905], [7.486, 7.249, 22.958], [2.922, 1.364, 16.76], [0.056, 9.359, 13.731], [3.833, 5.512, 19.307], [5.705, 9.992, 17.653], [7.486, 5.817, 21.431], [9.477, 2.729, 18.842], [7.465, 0.344, 19.338], [1.261, 9.333, 18.097], [4.149, 2.86, 16.354], [7.482, 2.988, 18.843], [6.477, 8.908, 19.112], [3.983, 7.251, 22.957], [3.986, 4.446, 22.903], [2.023, 4.774, 18.547], [2.198, 0.909, 18.518], [0.482, 9.692, 22.902], [3.984, 5.82, 21.431], [4.797, 7.181, 16.625], [7.625, 5.801, 19.274], [7.49, 2.004, 22.972], [3.987, 0.572, 21.443], [0.488, 4.447, 22.899], [8.411, 7.894, 15.33], [5.74, 9.659, 20.953], [2.237, 6.939, 21.133], [5.74, 3.155, 22.538], [2.239, 1.687, 21.149], [5.391, 5.306, 16.81], [5.736, 6.933, 21.141], [6.332, 8.24, 15.744], [2.234, 9.662, 20.947], [9.238, 4.412, 20.948], [2.239, 3.158, 22.534], [5.739, 1.683, 21.156], [6.086, 10.3, 15.619], [8.027, 3.041, 14.74], [9.237, 1.687, 21.152], [7.488, 0.57, 21.444], [10.229, 4.641, 18.415], [8.272, 9.983, 16.174], [4.788, 3.22, 18.333], [2.235, 8.403, 22.527], [0.139, 0.796, 19.224], [5.959, 1.563, 18.58], [0.485, 5.822, 21.426], [7.491, 4.445, 22.906], [9.23, 9.662, 20.951], [9.246, 6.512, 18.103], [5.769, 5.018, 18.737], [0.487, 7.251, 22.953], [10.387, 1.205, 14.673], [7.868, 4.833, 13.26], [8.574, 4.236, 14.24], [9.778, 4.717, 14.669], [6.531, 2.249, 13.854], [3.032, 5.102, 14.98], [4.061, 3.757, 14.646], [2.733, 4.557, 16.724], [10.352, 7.058, 14.297], [1.496, 5.314, 14.286], [0.696, 8.139, 13.853], [7.8, 7.423, 13.458], [2.99, 7.804, 17.355], [1.782, 8.008, 17.951], [4.381, 9.405, 14.34], [8.821, 1.33, 15.417], [3.67, 7.864, 13.613], [0.232, 5.671, 14.381], [3.949, 6.619, 14.828], [9.296, 1.574, 17.189]]}, "structure_after_r2SCAN": {"cell_angstrom": [10.5, 10.5, 28.0], "elements": "O O Si O Si O O O O O Si Si O O O O O O O Si O O Si O O O O O Si O O O O Si O Si O Si O O Si O O O Si O O O Si O Si Si Si Si Si O O O O O O O O O Si Si Si Si O Si O Si O O O Hf O O O O O O O Hf Hf O O O O O Hf Hf O O O O O O Hf Hf O O Hf O Hf O O Hf Hf O Hf Hf O O Hf O Hf O O Hf O O O O O O Hf O Hf O O Hf O O O Hf O Hf Hf O O Hf Hf O O O B O Al Al O O O O B O O B O Al Al B O O", "tags": "11101100100001111100010011001010101110101001101101000000001100000111111121221212111222211121221111211111122112211222122221212222112211121122211211111111111111111111", "positions_angstrom": [[1.374, 3.391, 11.407], [10.232, 4.75, 9.349], [2.416, 0.246, 9.174], [2.556, 7.418, 8.497], [0.843, 1.979, 10.776], [5.56, 1.629, 10.112], [2.048, 0.667, 7.67], [3.734, 3.728, 5.737], [1.436, 9.563, 9.658], [0.396, 8.59, 7.453], [4.088, 7.032, 8.147], [5.14, 9.681, 6.618], [4.251, 5.845, 7.06], [0.336, 0.97, 11.935], [2.348, 0.518, 13.53], [6.244, 3.03, 12.249], [0.079, 7.386, 9.612], [0.956, 5.855, 11.425], [7.866, 5.01, 7.348], [4.957, 4.532, 6.421], [5.914, 10.472, 7.82], [8.36, 10.465, 8.913], [1.022, 4.642, 8.311], [4.654, 8.32, 7.357], [8.038, 1.886, 10.725], [6.253, 9.457, 10.104], [7.579, 8.41, 7.649], [7.849, 2.363, 8.087], [6.627, 2.696, 10.749], [9.134, 9.117, 5.576], [8.584, 8.539, 18.45], [1.551, 3.405, 7.399], [6.872, 4.003, 9.785], [1.189, 8.236, 8.801], [4.938, 1.37, 14.204], [10.198, 6.042, 10.391], [4.216, 7.752, 11.801], [7.139, 3.821, 8.167], [3.61, 5.209, 11.486], [9.204, 5.132, 5.205], [2.115, 4.794, 10.976], [6.347, 9.361, 5.543], [3.873, 10.435, 5.945], [2.259, 4.851, 9.343], [3.944, 0.336, 13.394], [7.524, 7.031, 5.462], [6.208, 6.118, 11.688], [2.242, 1.493, 10.144], [2.306, 0.413, 6.087], [3.9, 10.2, 9.381], [7.704, 5.474, 5.799], [7.001, 9.549, 8.643], [0.225, 5.644, 5.592], [2.143, 3.384, 5.857], [7.676, 8.526, 6.023], [5.615, 3.677, 7.638], [6.231, 4.824, 5.393], [2.024, 1.841, 5.354], [4.85, 6.611, 9.5], [10.25, 1.89, 9.541], [0.423, 7.21, 5.136], [0.58, 5.734, 7.186], [1.295, 9.807, 5.421], [1.266, 4.502, 5.028], [0.193, 8.676, 5.861], [4.73, 6.41, 11.111], [7.678, 6.316, 12.321], [8.667, 1.512, 9.276], [8.795, 6.172, 11.141], [5.086, 0.105, 10.388], [4.486, 0.123, 11.903], [0.7, 0.423, 13.415], [9.53, 7.127, 20.764], [1.808, 2.997, 18.366], [7.78, 9.88, 22.537], [6.033, 8.591, 22.158], [4.316, 0.936, 18.993], [2.535, 4.607, 20.574], [5.872, 7.393, 18.106], [4.284, 2.197, 22.596], [6.204, 1.921, 16.227], [2.035, 8.12, 13.405], [1.304, 7.021, 18.132], [9.537, 3.348, 22.162], [0.782, 0.763, 21.063], [6.038, 4.599, 20.577], [0.786, 2.197, 22.591], [8.525, 6.477, 16.133], [10.116, 8.413, 16.538], [7.446, 0.876, 14.09], [9.531, 8.592, 22.156], [9.743, 10.078, 17.676], [4.278, 9.881, 22.532], [7.782, 7.44, 22.584], [3.138, 1.496, 16.467], [0.065, 9.364, 13.666], [4.126, 5.663, 18.939], [5.901, 10.178, 17.376], [7.782, 6.008, 21.058], [9.744, 2.932, 18.536], [7.784, 0.479, 18.958], [1.534, 9.497, 17.827], [4.366, 2.991, 16.078], [7.724, 3.188, 18.545], [6.694, 9.026, 18.761], [4.279, 7.442, 22.584], [4.282, 4.637, 22.529], [2.278, 4.923, 18.226], [2.451, 1.035, 18.215], [0.778, 9.882, 22.528], [4.281, 6.01, 21.058], [5.016, 7.247, 16.286], [7.908, 5.966, 18.93], [7.786, 2.195, 22.598], [4.283, 0.763, 21.07], [0.784, 4.638, 22.525], [8.633, 8.114, 15.036], [6.036, 9.85, 20.579], [2.533, 7.13, 20.76], [6.037, 3.345, 22.164], [2.535, 1.877, 20.775], [5.652, 5.384, 16.456], [6.032, 7.124, 20.767], [6.531, 8.365, 15.467], [2.53, 9.853, 20.574], [9.535, 4.602, 20.574], [2.535, 3.349, 22.16], [6.035, 1.874, 20.782], [6.2, 10.393, 15.355], [8.112, 3.144, 14.606], [9.533, 1.878, 20.778], [7.784, 0.76, 21.071], [10.493, 4.815, 18.062], [8.392, 10.176, 15.956], [5.041, 3.349, 18.035], [2.531, 8.594, 22.153], [0.398, 0.983, 18.9], [6.238, 1.729, 18.25], [0.781, 6.012, 21.052], [7.787, 4.636, 22.532], [9.526, 9.853, 20.577], [9.516, 6.714, 17.772], [6.071, 5.136, 18.379], [0.783, 7.442, 22.58], [10.446, 1.274, 14.512], [7.839, 5.045, 13.324], [8.655, 4.338, 14.12], [9.953, 4.682, 14.374], [6.553, 2.398, 13.787], [3.24, 5.159, 14.646], [4.333, 3.855, 14.344], [2.985, 4.672, 16.405], [10.47, 7.046, 14.079], [1.662, 5.344, 14.046], [0.767, 8.16, 13.682], [7.923, 7.638, 13.21], [3.231, 7.953, 17.03], [2.035, 8.182, 17.649], [4.424, 9.465, 14.212], [8.871, 1.445, 15.212], [3.723, 7.979, 13.41], [0.382, 5.665, 14.13], [4.106, 6.688, 14.526], [9.457, 1.74, 16.945]]}, "run_times": ["melt and quench of 2 cells with the learned potential PET-MAD, 64 runs (164 atoms): 2,103 to 6,297 s each on 4 vCPUs (AMD EPYC, Intel Xeon).", "r²SCAN relaxation, 128 runs (164 atoms): 118 to 925 s each on 16 vCPUs (AMD EPYC, Intel Xeon).", "HSE06 single point, 4 runs (164 atoms): 369 to 558 s each on 16 vCPUs (AMD EPYC)."]}